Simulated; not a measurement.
{"formula": "MnTiO3", "space_group": "R-3", "property": "the optical frequencies, with the atoms that move in each", "method": {"name": "lattice dynamics at Γ, starting from the crystal as relaxed in r²SCAN+D3", "program": "our DFT code", "run_in": "r²SCAN+D3", "as_run": ["Our DFT code calculated the vibrations at Γ from displacements in r²SCAN+D3, for the relaxed crystal, in its magnetic order."], "in_general": "The harmonic frequencies at the zone centre of the primitive cell are calculated in the ground state's own method and magnetic order, for a metal or an insulator. They leave out the longitudinal shift, anharmonicity and the rest of the zone, so they can't show that a crystal is stable. Against 15 or more crystals' measurements, r²SCAN's and HSE06's highest frequency was typically 2 or 3% off, more if soft. Our DFT code gives the force constants, or VASP the forces on displaced atoms, from which our own scripts take them. The scripts impose the crystal's symmetry and the acoustic sum rule, and find the modes."}, "notes": ["Our DFT code calculated the vibrations at Γ from displacements in r²SCAN+D3, for the relaxed crystal, in its magnetic order."], "caution": "Some of these results are doubtful; see the notes after them.", "values": {"lowest_optical_vibration_at_Γ_in_cm⁻¹": 150, "highest_vibration_at_Γ_without_the_longitudinal_shift_in_cm⁻¹": 667}, "structure": {"cell": {"a": 5.136, "c": 14.277}, "sites": [["Mn", "6c", 0, 0, 0.1378], ["Ti", "6c", 0, 0, 0.3526], ["O", "18f", 0.014, 0.3755, 0.9228]], "relaxed_in": "r²SCAN+D3", "starting_structure": "a measured one from the Crystallography Open Database"}, "notes_on_the_results": {"notes": ["Optical vibrations at Γ in cm⁻¹, each with the element that has the largest share of its kinetic energy: 150 (91% Mn), 183 (×2, 84% Mn), 189 (54% Mn), 203 (×2, 55% Mn), 232 (90% Ti), 255 (×2, 84% O), 284 (×2, 69% O), 326 (×2, 51% Ti), 352 (99% O), 366 (72% O), 399 (×2, 90% O), 466 (99% O), 467 (×2, 70% O), 477 (58% O), 508 (×2, 87% O), 592 (×2, 86% O), 658 (99% O), 667 (95% O). In a polar crystal these are the transverse frequencies.", "Each element's frequency in cm⁻¹, if one of its atoms moved in every primitive cell, all in step, with the other atoms held, as a root mean square over sites and directions: Mn 188, Ti 337 and O 436. The root mean square of all the frequencies at Γ, with the three acoustic ones as zero, is 379 cm⁻¹."], "on_the_method": {"caveats": ["D3's coefficients change steeply with this crystal's size, which may have given it a false cell, energy, modulus or magnetic order."]}}, "run_times": {"this_calculation": ["Our DFT code, r²SCAN+D3 finite-difference Γ-point phonons with their ground state (10 atoms, 162 k-points, spin-polarised): 5.6 min on 16 vCPUs (Intel Xeon)."]}}